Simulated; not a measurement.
{"formula": "Y4Al4O11", "space_group": "P1", "property": "band gap under pressure", "method": {"name": "r²SCAN, from cells of slightly less and more volume with the shape and atoms relaxed, at 0 K", "program": "dft", "known_error": "In our tests of r²SCAN on nine mostly stiff crystals without moments, the gap's dE/d ln V was on average 1.0 eV from the measured one and its dE/dP 7 meV per GPa, though a soft crystal's error per GPa can be many times that."}, "notes": ["The remaining notes are on the crystal's structure and ground state.", "The gap in r²SCAN is typically 20 to 30% too narrow, by our tests."], "caution": "Some of these results are doubtful; see the notes after them.", "values": {"gap_slope_with_pressure_meV_per_GPa": -1.6, "gap_slope_with_log_volume_eV": 0.29, "least_direct_gap_slope_with_log_volume_eV": 0.05, "hydrostatic_bulk_modulus_GPa": 184}, "structure": {"cell": {"a": 5.183, "b": 5.309, "c": 7.375, "alpha": 89.96, "beta": 89.92, "gamma": 89.84}, "sites": [["Y", "1a", 0, 0, 0], ["Y", "1a", 0.0222, 0.1017, 0.5], ["Y", "1a", 0.4956, 0.6001, 0.5039], ["Y", "1a", 0.5221, 0.4998, 0.0019], ["Al", "1a", 0.0102, 0.5513, 0.2509], ["Al", "1a", 0.0111, 0.5493, 0.7503], ["Al", "1a", 0.5112, 0.0492, 0.751], ["Al", "1a", 0.5113, 0.0505, 0.2516], ["O", "1a", 0.0941, 0.5709, 0.0002], ["O", "1a", 0.2194, 0.8424, 0.294], ["O", "1a", 0.2186, 0.8432, 0.707], ["O", "1a", 0.3032, 0.3432, 0.2966], ["O", "1a", 0.4267, 0.0738, 0], ["O", "1a", 0.5908, 0.0321, 0.5018], ["O", "1a", 0.7177, 0.7579, 0.7944], ["O", "1a", 0.7194, 0.7603, 0.2058], ["O", "1a", 0.8018, 0.2588, 0.7934], ["O", "1a", 0.8037, 0.2583, 0.2066], ["O", "1a", 0.9266, 0.531, 0.5004]], "relaxed_in": "r²SCAN", "starting_structure": "a calculated one from the Open Quantum Materials Database"}, "ground_state": {"method": "r²SCAN", "program": "dft", "energy_above_hull_meV_per_atom": 82, "band_gap_eV": 2.2, "magnetic_order": "none"}, "notes_on_the_results": {"notes": ["With 2% less and more volume (steps of 0.02 in ln V), and the shape and atoms relaxed, the pressure changes by +3.81 and −3.53 GPa, which is a bulk modulus of 184 GPa. Each 1% of volume changes a by 0.27%, b by 0.46% and c by 0.27%, and the angles too.", "The r²SCAN gap changes by −8 meV when squeezed and by +4 meV when stretched, so dE/d ln V is 0.29 eV and dE/dP is −1.6 meV per GPa. The two sides differ, so that slope is rough.", "The least direct gap changes by −4 meV when squeezed and by −2 meV when stretched, so its dE/d ln V is 0.05 eV and its dE/dP is −0.3 meV per GPa. The two sides differ, so that slope is rough.", "A slope of under 1 eV in the volume is within the method's error, so even its sign is unsure."]}, "run_times": {"this_property": ["r²SCAN relaxation in a fixed cell, 9 runs (19 atoms, 192 k-points): from 28 s (1 step) to 54 s (5 steps) on 16 vCPUs (AMD EPYC), summing to 6.2 min.", "r²SCAN single point with band energies, 3 runs (19 atoms, 48 k-points, bands at 73 k-points): 12 to 15 s each on 16 vCPUs (AMD EPYC), summing to 40 s.", "Together these used 1.8 vCPU-hours."]}}